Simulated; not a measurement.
{"material": "amorphous Al₁₄Ta₉Te₇₇ oxide", "family": "optical oxide films and glasses", "design": {"base": "Te", "second": "Ta", "second_percent": 9, "third": "Al", "third_percent": 14, "fourth": null, "fourth_percent": 0}, "nominal_atomic_percent": {"Al": 4.71, "O": 66.39, "Ta": 3.03, "Te": 25.88}, "method": "One cell of this glass, which learned potentials quenched from the melt and DFT then relaxed. One cell's values scatter about the glass's. Springs kept the hot anions from pairing. So fast a quench leaves more disorder than a real glass has, and the composition may really crystallise or unmix. VASP then calculated the cells in r²SCAN+rVV10 at one k-point, without spin. A cell counts as relaxed if no force is over 0.15 eV/Å. A learned potential proposes how the ions follow a strain or a field, and directions in which it slides are pinned. That can leave one cell's modulus a fifth too high. The moduli are Voigt's averages, an upper bound. Neighbours are counted within 1.32 times the cation's usual distance to its three nearest anions, and their means are over the cations. The mean bond length averages each kind of bond's median. The formation energy is from the elements' crystals and molecules, whose runs had their own cutoff and k-meshes, with no correction. The electrons' responses are plain r²SCAN's. The spectrum is of independent electrons on a finer mesh, with the empty bands raised by HSE06's shift. Tauc's line is fitted where α is 30,000 to 200,000 per cm, and no gap is given where it ends well below the cells' lowest transitions. The index is at 633 nm, from ε∞ in a finite field, with that spectrum's dispersion.", "check_against_measurements": {"summary": "Against measurements on dense films and bulk glasses of oxides and oxynitrides, this method's mean error, and its root-mean-square error in a change, were: density 1% low and 5% (45 cases); Young's modulus 18% low and 21% (29 cases); index 1% high and 3% (34 cases); dielectric constant κ 3% low and 37% (76 cases); Tauc gap 13% low and 23% (31 cases, and 1 with no value). Over amorphous materials of all sorts, they were 1% high and 2% for 50 bond lengths, and 1% high and 13% for 53 coordination numbers. No formation energy or thermal conductivity was compared.", "properties": {"density": {"bar": "met", "least_change_taken_as_resolved": "12%"}, "Young's modulus": {"bar": "missed, with an error in a change of 21% (23% among films), against a bar of 11% and 64% for predicting no change", "least_change_taken_as_resolved": "26%"}, "refractive index": {"bar": "missed, with an error in a change of 4.1% among films, against a bar of 3.5% and 19% for predicting no change", "least_change_taken_as_resolved": "7%"}, "dielectric constant κ": {"bar": "missed, with an error in a change of 37% (45% among films), against a bar of 15% and 90% for predicting no change", "least_change_taken_as_resolved": "57%"}, "Tauc gap": {"bar": "missed, with an error in a change of 23%, against a bar of 9% and 39% for predicting no change", "least_change_taken_as_resolved": "26%"}, "mean bond length": {"bar": "missed, with an error in a change of 2.7% among films, against a bar of 2% and 22% for predicting no change", "least_change_taken_as_resolved": "4%"}, "mean coordination number": {"bar": "missed, with an error in a change of 13% (15% among films), against a bar of 10% and 69% for predicting no change", "least_change_taken_as_resolved": "17%"}}}, "atoms_in_the_cell": {"Al": 5, "O": 67, "Ta": 3, "Te": 26}, "density_g_per_cm3": 5.33, "youngs_modulus_gpa": 35.708, "mean_coordination": 4.265, "mean_bond_length_angstrom": 1.928, "formation_energy_ev_per_atom": -1.551, "static_dielectric_constant": 19.319, "refractive_index": 2.082, "tauc_gap_ev": 3.314, "bulk_modulus_gpa": 34.92, "shear_modulus_gpa": 13.429, "electronic_dielectric_constant": 4.091, "hse06_gap_between_levels_at_gamma_ev": 3.164, "failures": [], "structure_from_the_learned_potential": {"cubic_cell_side_angstrom": 11.529, "positions_angstrom": {"Al": [[11.146, 5.13, 5.821], [0.925, 4.964, 3.233], [2.566, 7.42, 0.534], [6.534, 3.597, 10.546], [10.078, 0.495, 1.825]], "O": [[8.468, 0.23, 6.799], [4.896, 4.991, 2.388], [8.073, 11.384, 9.396], [10.978, 10.829, 0.754], [1.186, 6.643, 3.735], [3.174, 7.426, 10.367], [0.362, 6.672, 6.352], [8.142, 8.25, 1.397], [6.263, 9.387, 8.43], [4.566, 2.018, 4.416], [11.256, 0.419, 3.217], [10.693, 4.348, 7.321], [6.529, 3.054, 0.914], [7.527, 8.811, 4.065], [6.688, 4.066, 5.798], [3.046, 11.054, 10.179], [0.948, 6.708, 0.798], [9.995, 5.481, 4.577], [5.432, 0.111, 6.509], [7.562, 5.002, 10.726], [8.737, 0.35, 0.36], [3.95, 10.977, 1.212], [7.635, 5.577, 1.927], [10.196, 8.117, 5.009], [2.935, 5.474, 6.243], [3.617, 7.572, 1.967], [1.376, 9.776, 3.672], [6.056, 6.383, 7.323], [2.499, 0.792, 3.059], [9.043, 10.65, 2.739], [11.094, 4.382, 2.302], [1.918, 9.116, 0.568], [7.855, 7.503, 10.005], [0.945, 8.465, 8.323], [7.895, 6.637, 5.46], [9.799, 6.493, 0.41], [9.634, 9.603, 10.274], [5.479, 0.184, 9.669], [5.833, 6.814, 0.356], [2.122, 3.078, 11.378], [0.171, 9.711, 6.031], [5.108, 6.968, 4.651], [0.782, 4.229, 4.867], [9.124, 1.816, 2.744], [6.933, 9.89, 11.005], [3.274, 5.528, 0.296], [0.616, 10.554, 10.004], [11.099, 1.811, 0.858], [2.293, 8.229, 5.729], [10.864, 8.057, 2.689], [0.385, 2.738, 9.311], [2.293, 4.21, 2.485], [4.794, 10.644, 3.899], [8.845, 8.908, 7.628], [9.059, 3.569, 0.728], [9.328, 2.346, 8.57], [4.201, 3.06, 6.848], [2.589, 4.855, 9.226], [6.444, 3.856, 8.624], [4.782, 3.904, 10.718], [9.617, 2.66, 5.596], [2.756, 11.301, 5.778], [7.122, 1.603, 4.407], [3.694, 9.914, 7.942], [1.632, 3.055, 7.148], [7.241, 2.0, 10.206], [10.657, 10.907, 7.906]], "Ta": [[7.834, 6.519, 0.17], [7.938, 9.223, 9.372], [0.623, 8.213, 4.531]], "Te": [[11.041, 7.937, 0.789], [5.714, 2.139, 5.928], [10.976, 3.645, 0.578], [10.356, 11.343, 10.568], [8.972, 1.198, 4.578], [1.183, 0.066, 4.341], [2.176, 10.946, 0.334], [7.482, 9.714, 2.381], [1.034, 10.317, 8.09], [4.167, 5.79, 10.07], [7.337, 4.914, 7.349], [7.795, 3.62, 2.173], [5.299, 6.848, 2.293], [4.699, 9.94, 9.595], [2.714, 3.669, 5.696], [6.318, 7.686, 5.825], [2.052, 7.034, 7.192], [3.634, 3.835, 1.231], [2.312, 2.941, 9.456], [4.287, 10.265, 5.973], [9.695, 10.083, 6.393], [4.426, 0.595, 2.823], [10.975, 2.506, 7.459], [7.702, 1.331, 8.242], [9.094, 6.995, 3.894], [6.854, 0.332, 11.247]]}}, "structure_relaxed_by_dft": {"cubic_cell_side_angstrom": 11.644, "positions_angstrom": {"Al": [[11.242, 5.126, 5.863], [0.935, 4.981, 3.265], [2.573, 7.465, 0.48], [6.601, 3.674, 10.609], [10.197, 0.501, 1.804]], "O": [[8.585, 0.207, 6.896], [4.899, 5.045, 2.343], [8.144, 11.551, 9.494], [11.124, 10.965, 0.706], [1.103, 6.671, 3.775], [3.18, 7.432, 10.428], [0.323, 6.673, 6.417], [8.2, 8.297, 1.426], [6.3, 9.518, 8.616], [4.661, 2.061, 4.485], [11.403, 0.387, 3.193], [10.852, 4.315, 7.373], [6.617, 3.122, 0.858], [7.685, 8.88, 4.073], [6.741, 4.148, 5.89], [3.119, 11.276, 10.472], [0.947, 6.782, 0.773], [10.003, 5.468, 4.699], [5.397, 0.213, 6.65], [7.63, 5.081, 10.849], [8.908, 0.441, 0.29], [3.962, 10.99, 1.412], [7.714, 5.595, 1.949], [10.291, 8.11, 5.024], [2.893, 5.481, 6.275], [3.639, 7.604, 1.902], [1.371, 9.858, 3.696], [6.154, 6.5, 7.381], [2.535, 0.782, 3.202], [9.166, 10.722, 2.64], [11.194, 4.424, 2.343], [1.973, 9.182, 0.516], [7.929, 7.63, 10.183], [0.95, 8.518, 8.33], [7.941, 6.725, 5.498], [9.896, 6.58, 0.45], [9.727, 9.745, 10.363], [5.558, 0.227, 9.82], [5.93, 6.902, 0.413], [2.171, 3.088, 11.436], [0.095, 9.769, 6.03], [5.153, 7.127, 4.776], [0.775, 4.251, 4.893], [9.227, 1.795, 2.767], [7.078, 10.083, 11.16], [3.294, 5.552, 0.248], [0.634, 10.611, 10.003], [11.22, 1.865, 0.919], [2.239, 8.253, 5.743], [11.003, 8.177, 2.67], [0.445, 2.743, 9.376], [2.28, 4.274, 2.419], [4.856, 10.788, 4.058], [8.883, 9.036, 7.756], [9.158, 3.639, 0.769], [9.506, 2.324, 8.644], [4.249, 3.156, 6.868], [2.592, 4.844, 9.305], [6.496, 3.995, 8.712], [4.829, 3.955, 10.807], [9.767, 2.597, 5.632], [2.744, 11.359, 5.862], [7.228, 1.626, 4.498], [3.72, 10.19, 8.127], [1.671, 3.047, 7.192], [7.333, 2.079, 10.246], [10.754, 10.952, 7.944]], "Ta": [[7.929, 6.591, 0.2], [7.993, 9.345, 9.518], [0.569, 8.286, 4.521]], "Te": [[11.163, 8.009, 0.795], [5.773, 2.204, 6.012], [11.063, 3.679, 0.633], [10.539, 11.435, 10.632], [9.063, 1.197, 4.59], [1.146, 0.013, 4.371], [2.257, 11.017, 0.48], [7.595, 9.781, 2.402], [1.003, 10.364, 8.111], [4.137, 5.794, 10.114], [7.396, 5.007, 7.418], [7.837, 3.662, 2.154], [5.308, 6.899, 2.271], [4.73, 10.149, 9.755], [2.728, 3.678, 5.738], [6.394, 7.818, 5.901], [2.012, 7.065, 7.186], [3.649, 3.886, 1.205], [2.364, 2.922, 9.54], [4.32, 10.433, 6.133], [9.734, 10.163, 6.484], [4.453, 0.587, 2.955], [11.164, 2.497, 7.538], [7.87, 1.37, 8.306], [9.157, 6.985, 3.98], [7.029, 0.412, 11.327]]}}, "run_times": ["melt and quench on the learned potential PET-MAD-S 1.6 (with VASP's single points, to correct its pressure), 6 runs (96 to 101 atoms): 7,585 to 8,100 s each on 4 vCPUs (AMD EPYC).", "r²SCAN+rVV10 relaxation in VASP, 6 runs (96 to 101 atoms): 400 to 1,027 s each on 16 vCPUs (AMD EPYC, Intel Xeon).", "r²SCAN response to a field in VASP, 4 runs (101 atoms): 1,446 to 1,807 s each on 16 vCPUs (AMD EPYC, Intel Xeon).", "r²SCAN+rVV10 force constants in VASP, 4 runs (101 atoms): 623 to 849 s each on 16 vCPUs (AMD EPYC, Intel Xeon).", "r²SCAN+rVV10 elastic constants in VASP, 6 runs (96 to 101 atoms): 852 to 4,901 s each on 16 vCPUs (AMD EPYC).", "HSE06 levels in VASP, 4 runs (101 atoms): 234 to 732 s each on 16 vCPUs (AMD EPYC).", "r²SCAN optical spectrum in VASP, 4 runs (101 atoms): 400 to 1,090 s each on 16 vCPUs (AMD EPYC, Intel Xeon)."]}